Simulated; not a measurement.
{"formula": "ZnO", "space_group": "P3m1", "property": "orbital make-up of the electronic states", "method": {"name": "r²SCAN, with Löwdin's projections of the states", "program": "our DFT code", "known_error": "In our tests on 61 crystals, our DFT code and VASP agreed within 0.05 eV on a centre and 1 point on a share nine times in ten, but another choice of orbitals often changes a share by 10 to 60% of itself, and typically moves a centre by 0.1 eV, or by 0.3 for an early metal's d and 0.7 for a metal's p."}, "notes": ["Our DFT code projects the states on free atoms' orbitals, made orthogonal by Löwdin's method, and our own script averages over energy, so counts and shares are approximate.", "A shell's centre is the mean energy of the middle 80% of its filled states, over all its element's atoms, and its marks are the means around their 10% and 90% points. Its count includes its share of the bonds, so a formally empty shell has one too.", "What a shell has below the lowest energy that is counted, as in the 2s bands of N, O and F, is left out, so its count can be short.", "In our tests against measurement (in arXiv:1505.05245 and arXiv:2007.11150), r²SCAN put the d states of Zn and Cd 1.6 to 3.2 eV too high.", "Energies are from the valence-band top, and states are counted down to −12 eV, or −17 for Zn 3d. A shell may have gaps between its marks, so its centre is a mean and needn't be a level. Weight in a distant band can pull a mark far out, and the centre too.", "The shares of the highest filled and the lowest empty state are means over any states that are degenerate with them. Those within 0.3 eV can differ, since a flatter band nearby can outweigh that state.", "The remaining notes are on the crystal's structure and ground state.", "The gap of an oxide of Zn, Cd, In or tetravalent Sn in r²SCAN is often half the real one."], "caution": "Some of these results are doubtful; see the notes after them.", "structure": {"cell": {"a": 3.225, "c": 13.102}, "sites": [["Zn", "1a", 0, 0, 0], ["Zn", "1a", 0, 0, 0.3995], ["Zn", "1b", "1/3", "2/3", 0.1998], ["Zn", "1b", "1/3", "2/3", 0.5996], ["Zn", "1c", "2/3", "1/3", 0.7998], ["O", "1a", 0, 0, 0.2491], ["O", "1a", 0, 0, 0.8492], ["O", "1b", "1/3", "2/3", 0.0494], ["O", "1b", "1/3", "2/3", 0.4488], ["O", "1c", "2/3", "1/3", 0.649]], "relaxed_in": "r²SCAN", "starting_structure": "a calculated one from the Open Quantum Materials Database"}, "values": {"filled_shells": {"Zn 3d": {"electrons_per_atom": 9.9, "centre_eV": -4.64, "lower_mark_eV": -5.8, "upper_mark_eV": -2.3}, "O 2p": {"electrons_per_atom": 5.4, "centre_eV": -3.14, "lower_mark_eV": -5.9, "upper_mark_eV": -0.8}}, "shares_within_0.3_eV_of_the_valence_band_top_percent": {"O 2p": 74, "Zn 3d": 25, "the rest": 1}, "shares_within_0.3_eV_of_the_conduction_band_bottom_percent": {"O 2p": 9, "Zn 3d": 1, "the rest": 90}, "shares_of_the_highest_filled_state_percent": {"O 2p": 74, "Zn 3d": 25, "the rest": 1}, "shares_of_the_lowest_empty_state_percent": {"the rest": 100}}, "ground_state": {"method": "r²SCAN", "program": "our DFT code", "energy_above_hull_meV_per_atom": 6, "magnetic_order": "none"}, "notes_on_the_results": {"notes": ["The rest of the states lies in shells that aren't named, such as most elements' outer s, or in no orbital, as between the atoms. At the conduction-band bottom it is so large that the named shells are a poor description. Most metals' empty p shells aren't projected on, so their neighbours' counts and shares take in part of that weight.", "The remaining notes are on the crystal's structure and ground state.", "The crystal lies 6 meV per atom above another structure of this formula, a measured one (COD 2300450) in space group P6_3mc."]}, "run_times": {"this_property": ["Our DFT code, r²SCAN single point with density of states (10 atoms, 243 k-points, 2,000-point k-mesh for the density of states): 16 s on 16 vCPUs (AMD EPYC)."]}}